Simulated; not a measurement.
{"step": "SiH(CH3)3* → SiH(CH3)2* + CH3*", "covered_by": "Me-amd*, 5 in the cell, or 3.1 a nm²", "abbreviations": {"Me-amd": "N,N'-dimethylacetamidinate, C4H9N2"}, "face": "Ru(0001)", "about": "Part of a network of reactions for the thermal atomic layer deposition of Ru on itself. The slab was cut from the crystal at rev-vdW-DF2's lattice (a = 2.711, c = 4.276 Å), and is 6.4 Å thick, with its lowest 50% of atoms held. In rev-vdW-DF2's tests of this slab with Cl, CO and an adatom, a finer k-mesh than the energies' moved an energy of adsorption by up to 0.01 eV (0.5%), a wider cell (where the site was the same) by 0.01 eV (0.6%), and more held layers by 0.07 eV (3.3%), where the percentages are of those energies' mean size.", "method": "Plane-wave PAW DFT in our DFT code. rev-vdW-DF2 made the structures and vibrations, from starts that learned potentials proposed, and r²SCAN+rVV10, optB88-vdW and RPBE are single points on those structures. optB88-vdW is close kin to rev-vdW-DF2, so their agreement shows little. RPBE has no dispersion, so it binds large fragments too weakly, to the slab and to each other. A star marks what is adsorbed. Energies are electronic, with no zero-point energy unless they say so. PET-MAD ran with D3 dispersion. The slab is Ru100, with its lowest 50 atoms held, in a cell of 1.59 nm² by 27.5 Å, with a dipole correction. Its k-mesh is 2×2 shifted for structures and 3×3 shifted for energies, which are extrapolated from a Gaussian smearing of 0.2 eV. Each energy had a search for lower electronic states. rev-vdW-DF2's also tested for a magnet, and the other methods have spin only where it found one. In a bond or a structure the slab's atoms are marked (s) and the layer's (l), and z is from the slab's highest atom under the layer alone. Atoms count as bonded within 1.22 times the sum of their covalent radii plus 0.1 Å, and hollows of different stacking aren't told apart. Wavenumbers are with the slab held still, so by the reduced mass the stretch of a bond to one of its atoms is too low, by up to about half where that atom is much the lighter. The layer is held still too, so the stretch of a heavy atom's bond to one of its light atoms can be several times too low. The layer's copies are spectators, and whatever the equation names is added to them. Every structure has that same count, which stay whole on the slab but are arranged anew, and its energy is taken against the layer alone, as its own search arranged it, which needn't be the lowest way. What is added can squeeze the spectators into the rest of a small cell, which can cost more than on a wide face at this coverage. Only a metal atom that is added, bare or in a complex, may bond to spectators, and not if one of its ligands is their like. Any other bond to one counts as another species, and so as another step. Whether such a layer would form, or last at a process's temperature, isn't tested here. Each reactant and product is at its lowest found, in a cell of its own with the whole layer. But SiH(CH3)3* was sought by landing the free molecule, so a lower form may lie behind a barrier. A path may pass through such a form, and the values still count from the given one.", "the_layer_alone_in_rev-vdW-DF2": {"copies_by_their_bonds": {"N to 1 Ru (×2)": 3, "N to 1 Ru; N to 2 Ru": 2}}, "search": "The learned potential PET-MAD began 18 scans and 40 guesses with the bonds half made, tried tops in 112 further arrangements of the spectators, and refined the lowest. DFT tried 2 of its lowest paths, and a lower one may exist. Moves between sites, of the spectators too, are taken to be faster than the step.", "known_errors": ["Against 15 barriers of small molecules on Ru, Rh, Ir and NiAl, derived from measurements (three are those of functionals that match molecular beams, one of them RPBE), the mean absolute error was 0.41 eV (46% of the mean size) in rev-vdW-DF2, 0.50 (55%) in r²SCAN+rVV10, 0.35 (39%) in optB88-vdW and 0.16 (18%) in RPBE. On average rev-vdW-DF2 put the 7 from the gas 0.56 eV (77%) too low, the 5 splittings on the surface 0.29 eV (31%) too low and the 3 recombinations 0.28 eV (22%) too high. In rev-vdW-DF2, 29 differences between them of over 0.2 eV (0.87 on average) were 58% off, and 86% had the right sign. So rev-vdW-DF2 missed our pass mark (0.2 eV and 25%, with differences under 50% off and 85% right in sign). RPBE met it. Trends between faces are barely tested. No measured case had a halogen, a precursor or a large ligand, or was on Mo or a silicide.", "That check is of clean faces. Among spectators only two values were checked, water's binding among O on Ru and CO's barrier to burning among O on Rh (with 0.44 of a layer, against the measured 0.5), and the mean absolute error was 0.18 eV (20% of the mean size) in rev-vdW-DF2, 0.33 (37%) in r²SCAN+rVV10, 0.18 (21%) in optB88-vdW and 0.27 (30%) in RPBE. These are too few for a pass.", "A lower arrangement may exist. A fragment that is no step's reactant has seldom had such a start.", "Of 161 random states and tops on covered faces, a search twice as long from another seed found one lower by over 0.1 eV for 29 (18%), by 1.12 eV at most, and only a higher one for 25. It found one for 1 of the 2 that had none.", "In 14 random cases with no spin in the narrower cells, VASP's r²SCAN+rVV10 gave the saddles' heights over their two ends within 0.008 eV of this program's on average (1.0% of their mean size), and 0.04 eV at worst."], "outcome": "The top is a saddle that was converged on DFT's forces, with a negative curvature along its mode. DFT relaxations from its two sides gave the structures before and after it. Those could stop at 0.05 eV/Å, so either may be a shelf and no true minimum.", "top_above_the_reactants_eV": {"covered": {"rev-vdW-DF2": 2.42, "r²SCAN+rVV10": 2.4, "optB88-vdW": 2.5, "RPBE": 3.55, "range": "1.15 eV, 42% of their mean size (0.10 eV without RPBE)"}, "clean": {"r²SCAN+rVV10": 0.55, "optB88-vdW": 1.02, "RPBE": 1.54}}, "top_above_the_free_molecule_eV": {"covered": {"rev-vdW-DF2": 2.03, "r²SCAN+rVV10": 1.98, "optB88-vdW": 1.95, "RPBE": 3.8, "range": "1.85 eV, 76% of their mean size (0.08 eV without RPBE)", "signs": "agree"}, "clean": {"r²SCAN+rVV10": -0.03, "optB88-vdW": 0.51, "RPBE": 1.89}}, "rates": {"about": "By transition-state theory, at kT/h over the highest in free energy of the top and the two sides, with no tunnelling, diffusion or count of equivalent paths. Where two fragments meet, a constant is per site, and is to be multiplied by both coverages. The adsorbate's atoms vibrate harmonically on a rigid slab, with imaginary modes and those under 50 cm⁻¹ raised to that, which understates the entropy of what is loosely bound. They leave out the layer's own vibrations and the entropy of its arrangements. The products apart have no energy here, so no rise to them is counted.", "°C": [200, 300, 400], "forward": {"rev-vdW-DF2_zero_point_change_to_the_top_eV": -0.1, "rev-vdW-DF2_prefactor_over_the_top_at_300_°C_per_s": "1.2e+12", "log10_rate_constant_per_s": {"rev-vdW-DF2": [-12.6, -8.3, -5.2], "r²SCAN+rVV10": [-12.4, -8.1, -5.0], "optB88-vdW": [-13.5, -9.0, -5.8], "RPBE": [-24.7, -18.2, -13.7], "range": [12.3, 10.1, 8.7], "range_without_RPBE": [1.1, 0.9, 0.8]}}, "from_the_gas": {"about": "Of an ideal gas that is trapped at every collision, and then either leaves or takes this step, on 15 sites a nm². It assumes a free way to where the path begins, which may be a ready hole in the layer, so the real chance may be orders of magnitude lower.", "collisions_per_site_and_s_at_10_Pa": [9400.0, 8500.0, 7900.0], "log10_chance_per_collision_if_the_way_in_is_free": {"rev-vdW-DF2": [-24.8, -21.0, -18.2], "r²SCAN+rVV10": [-24.3, -20.5, -17.8], "optB88-vdW": [-23.9, -20.3, -17.6], "RPBE": [-43.6, -36.5, -31.4], "range": [19.7, 16.2, 13.8], "range_without_RPBE": [0.9, 0.7, 0.6]}}}, "in_rev-vdW-DF2": {"apart": {"SiH(CH3)3*": "it lies clear of the slab", "CH3*": "C to 3 Ru"}, "along_the_path": {"before": {"eV_against_the_top_on_the_structures_mesh": -2.07, "parting_Si5–C11_Å": 1.88, "bonded": "it lies clear of the slab"}, "top": {"eV_against_the_top_on_the_structures_mesh": 0.0, "parting_Si5–C11_Å": 2.7, "bonded": "C to 1 Ru"}, "after": {"eV_against_the_top_on_the_structures_mesh": -0.38, "parting_Si5–C11_Å": 3.73, "bonded": "C to 3 Ru"}}, "at_the_top": {"bonds_to_the_slab_Å": {"C11–Ru(s)": [2.5]}, "own_bonds_Å": {"C1–Si5": 1.91, "Si5–H6": 1.51, "Si5–C7": 1.91}, "bader_charge_e": -0.26, "bader_charges_e": {"C1": -0.66, "Si5": 1.96, "C7": -0.67, "C11": -0.31}, "work_function_eV": {"the_layer_alone": 2.63, "with_it": 2.78}, "wavenumbers_cm-1": "399i 46 70 87 96 105 138 152 161 193 213 233 322 582 606 619 648 675 691 767 796 803 830 867 1211 1219 1257 1261 1399 1403 1407 1415 2021 2874 2919 2927 2985 3004 3009 3026 3052 3078", "to_the_nearest_spectators_Å": ["H3–H(l) 2.12", "H12–C(l) 2.51", "Si5–H(l) 2.78"], "structure_Å": "C1 0.00 0.00 5.71; H2 0.60 0.92 5.62; H3 -1.03 0.25 5.41; H4 -0.02 -0.29 6.77; Si5 0.73 -1.43 4.68; H6 -0.33 -2.51 4.65; C7 2.11 -2.12 5.81; H8 2.75 -1.30 6.17; H9 2.76 -2.86 5.33; H10 1.64 -2.59 6.69; C11 1.00 -1.26 2.00; H12 1.93 -0.70 2.17; H13 0.06 -0.70 2.13; H14 0.98 -2.33 2.19; Ru(s) 2.27 -0.73 -0.09; H(l) -2.03 1.67 4.21; C(l) 4.10 0.42 2.73; H(l) -1.60 -0.71 3.35"}}, "notes": ["Some of the clean face's values are from a cell of another width.", "The two faces' tops are bound in unlike ways, so their difference includes a change of path.", "In RPBE the reactant lies above the free molecule at this structure, so barriers and rates from that state mean little there."], "doubts": ["Some of these results are doubtful; see the notes after them."], "notes_on_the_results": {"doubts": ["On PET-MAD 32 of 112 starts of SiH(CH3)3* on the clean face broke up, so it may split as it lands. Its state is only the lowest that stayed whole.", "Past the top one product has yet to bond to the surface. DFT didn't follow the rest of the way, so the barrier may be too low."]}, "run_times": ["a search for a fragment's layers with the learned potential PET-MAD (220 atoms): 5,787 s on 16 vCPUs (AMD EPYC).", "anneals by molecular dynamics, and relaxations with a learned potential, and not DFT (175 atoms): 136 s on one shared H100.", "relaxations with a learned potential, and not DFT (175 atoms): 3 s on one shared H100.", "rev-vdW-DF2 relaxation of a slab in our DFT code, 4 runs (175 atoms): 212 to 501 s each on 16 vCPUs (AMD EPYC).", "rev-vdW-DF2 single point on a slab in our DFT code, with a search for lower electronic states, 2 runs (175 atoms): 83 to 777 s each on 16 vCPUs (AMD EPYC).", "a search for a fragment's poses with the learned potential PET-MAD (114 atoms): 899 s on 16 vCPUs (Intel Xeon).", "a search for a step's saddles with the learned potential PET-MAD, 2 runs (114 to 189 atoms): 2,611 to 7,480 s each on 16 vCPUs (AMD EPYC, Intel Xeon).", "a search for a fragment's poses among spectators with the learned potential PET-MAD (189 atoms): 1,227 s on 16 vCPUs (AMD EPYC).", "rev-vdW-DF2 search for a saddle and its ends in our DFT code, with the learned potential PET-MAD choosing the steps (189 atoms): 2,738 s on 16 vCPUs (AMD EPYC).", "a run of our DFT code that needed more memory, 2 runs (175 to 189 atoms): 310 to 491 s each on 16 vCPUs (AMD EPYC, Intel Xeon).", "rev-vdW-DF2 single point on a slab in our DFT code, with a search for lower electronic states, 2 runs (175 to 189 atoms): 842 to 1,927 s each on 32 vCPUs (Intel Xeon).", "r²SCAN+rVV10 single point on a slab in our DFT code, with a search for lower electronic states, 2 runs (175 to 189 atoms): 572 to 1,019 s each on 16 vCPUs (AMD EPYC, Intel Xeon).", "optB88-vdW single point on a slab in our DFT code, with a search for lower electronic states, 2 runs (175 to 189 atoms): 197 to 229 s each on 16 vCPUs (AMD EPYC, Intel Xeon).", "RPBE single point on a slab in our DFT code, with a search for lower electronic states, 2 runs (175 to 189 atoms): 417 to 427 s each on 16 vCPUs (Intel Xeon).", "rev-vdW-DF2 force constants of an adsorbate by finite differences in our DFT code, 3 runs (189 atoms): 1,170 to 2,802 s each on 16 vCPUs (AMD EPYC, Intel Xeon)."]}